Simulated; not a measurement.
{"formula": "Rh4Zn", "space_group": "I4/m", "property": "plasma frequency and Fermi velocity", "method": {"name": "r²SCAN", "program": "The DFT code and BoltzTraP2 26.3.1", "known_error": "In our tests on 28 metals, its plasma frequencies missed the measured ones by 13% in the median and were mostly too high, most of all in the magnets Fe and FeSn, at 1.7 and 2.6 times the measured."}, "notes": ["BoltzTraP2 interpolated the bands from 1155 irreducible k-points. The sums over the Fermi surface are at 300 K, without spin–orbit coupling. The plasma frequency is Drude's, unscreened. All electrons are taken to have one mean free path λ, which isn't calculated. Correlations that make electrons heavier are left out."], "structure": {"cell": {"a": 5.992, "c": 3.8}, "sites": [["Rh", "8h", 0.1975, 0.3978, 0], ["Zn", "2a", 0, 0, 0]], "relaxed_in": "r²SCAN", "starting_structure": "a calculated one from the Alexandria database"}, "values": {"plasma_frequency_eV": 3.18, "rms_fermi_velocity_1e5_m_per_s": 2.46, "resistivity_times_mean_free_path_1e-16_ohm_m2": 13.6, "lowest_plasma_frequency_eV": 3.12, "highest_plasma_frequency_eV": 3.31, "resistivity_times_mean_free_path_along_best_axis_1e-16_ohm_m2": 12.5, "resistivity_times_mean_free_path_along_worst_axis_1e-16_ohm_m2": 14.2}, "ground_state": {"method": "r²SCAN", "program": "dft", "energy_above_hull_meV_per_atom": 29, "magnetic_order": "none"}, "notes_on_the_results": {"notes": ["The plasma frequency is 3.12 eV in the ab plane and 3.31 along c, with a root mean square of 3.18. On their own k-mesh, these sums have 0.88 states per eV and atom at the Fermi level.", "The resistivity times λ is 14.2 × 10⁻¹⁶ Ω m² in the ab plane and 12.5 along c, with a harmonic mean of 13.6."]}, "run_times": {"this_property": ["r²SCAN single point with band energies, 4 runs (5 atoms, 640 k-points): from 13 s (bands at 168 k-points) to 20 s (bands at 414 k-points) on 4 vCPUs (AMD EPYC), summing to 69 s.", "r²SCAN single point with band energies (5 atoms, 640 k-points, bands at 1,155 k-points): 11 s on 16 vCPUs (AMD EPYC).", "BoltzTraP2, band interpolation and Boltzmann transport, 3 runs (5 atoms): from 5 s (5 bands, 168 irreducible k-points) to 8 s (6 bands, 1,155 irreducible k-points) on 4 vCPUs (AMD EPYC), summing to 19 s.", "Together these used 8.8 vCPU-minutes."]}}